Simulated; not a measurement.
{"formula": "Rb4I2BrCl", "space_group": "P2/m", "property": "band gap", "method": {"name": "HSE06, without phonons or spin–orbit coupling, but for the values that name the coupling", "program": "dft"}, "notes": ["The change that spin–orbit coupling makes to the gap is from HSE06 made self-consistent with it."], "values": {"band_gap_eV": 4.85, "gap_type": "direct", "valence_top_at": "Γ", "conduction_bottom_at": "Γ", "least_direct_gap_eV": 4.85, "band_gap_with_spin_orbit_eV": 4.53, "least_direct_gap_with_spin_orbit_eV": 4.53}, "structure": {"cell": {"a": 8.558, "b": 4.94, "c": 8.588, "beta": 109.39}, "sites": [["Rb", "2m", 0.2483, 0, 0.7277], ["Rb", "2n", 0.264, 0.5, 0.2756], ["I", "1a", 0, 0, 0], ["I", "1e", 0.5, 0.5, 0], ["Br", "1f", 0, 0.5, 0.5], ["Cl", "1g", 0.5, 0, 0.5]], "relaxed_in": "r²SCAN+rVV10", "starting_structure": "a calculated one from the Alexandria database"}, "ground_state": {"method": "r²SCAN+rVV10", "program": "dft", "energy_above_hull_meV_per_atom": 13, "band_gap_eV": 4.29, "band_gap_with_spin_orbit_eV": 4.0, "magnetic_order": "none"}, "notes_on_the_results": {"on_the_method": {"known_error": "In our tests on ten ionic halides to which it gave 4 to 6 eV, HSE06 was 1.1 to 2.6 eV narrower than the measured band gap."}}, "run_times": {"this_property": ["HSE06 single point, 2 runs (8 atoms): 5 s (12 k-points) and 19 s (16 k-points) on 16 vCPUs.", "HSE06+SOC single point (8 atoms, 12 k-points): 23 s on 16 vCPUs (AMD EPYC).", "Together these used 13 vCPU-minutes."]}}